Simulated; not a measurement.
{"formula": "Na3PaPu2Te6", "space_group": "C2/m", "property": "plasma frequency and Fermi velocity", "method": {"name": "r²SCAN+rVV10", "program": "The DFT code and BoltzTraP2 26.3.1", "known_error": "In our tests on 28 metals, its plasma frequencies missed the measured ones by 13% in the median and were mostly too high, most of all in the magnets Fe and FeSn, at 1.7 and 2.6 times the measured."}, "notes": ["BoltzTraP2 interpolated the bands from 424 irreducible k-points. The sums over the Fermi surface are at 300 K, without spin–orbit coupling. The plasma frequency is Drude's, unscreened. All electrons are taken to have one mean free path λ, which isn't calculated. Correlations that make electrons heavier are left out.", "In reality an actinide's 5f bands are much changed by spin–orbit coupling and by correlation, which are left out, so these figures are only a rough guide wherever those bands reach the Fermi level.", "These are the figures of the magnetic order that is given, and can change much with that order.", "The remaining notes are on the crystal's structure and ground state.", "Few compounds of Pa have been made, so a missing competing phase is likelier than usual.", "A partly filled 5f shell has several states in r²SCAN, and a calculation can end in one that is up to 0.1 eV per atom above the lowest, with another gap and another ranking of the magnetic orders. In our tests, r²SCAN's volumes for metals with moments on uranium, plutonium or americium ran from 6% too small to 15% too large.", "DFT can miss strong correlation in the 5f bands of protactinium and plutonium, so the real states at the Fermi level may be quite different.", "r²SCAN+rVV10 can give a metal moments that are too large, or that the real one lacks, and can choose the wrong order."], "caution": "Some of these results are doubtful; see the notes after them.", "structure": {"cell": {"a": 7.8, "b": 13.552, "c": 7.834, "beta": 109.5}, "sites": [["Na", "2a", 0, 0, 0], ["Na", "4g", 0, 0.3316, 0], ["Pa", "2d", 0, 0.5, 0.5], ["Pu", "4h", 0, 0.1669, 0.5], ["Te", "4i", 0.2532, 0, 0.7398], ["Te", "8j", 0.2432, 0.337, 0.7412]], "relaxed_in": "r²SCAN+rVV10", "starting_structure": "a calculated one from the Alexandria database"}, "values": {"plasma_frequency_eV": 0.28, "rms_fermi_velocity_1e5_m_per_s": 0.33, "resistivity_times_mean_free_path_1e-16_ohm_m2": 245, "lowest_plasma_frequency_eV": 0.13, "highest_plasma_frequency_eV": 0.34, "resistivity_times_mean_free_path_along_best_axis_1e-16_ohm_m2": 158, "resistivity_times_mean_free_path_along_worst_axis_1e-16_ohm_m2": 903, "spin_polarisation_of_current_percent": 100}, "ground_state": {"method": "r²SCAN+rVV10", "program": "dft", "energy_above_hull_meV_per_atom": 0, "magnetic_order": "ferromagnetic"}, "notes_on_the_results": {"notes": ["The plasma frequency is 0.34 eV at 2° from a, 0.31 along b and 0.13 at 2° from the normal to the ab plane, with a root mean square of 0.28.", "The resistivity times λ is 158 × 10⁻¹⁶ Ω m² along b, 209 at 2° from a and 903 at 2° from the normal to the ab plane, with a harmonic mean of 245.", "The mean plasma frequency is 0.28 eV for the majority spin and 0.00 eV for the minority spin, which add in squares. In these sums the two spins have 0.87 and 0.00 states per eV and atom. With one relaxation time, the current's spin polarisation is 100%, in favour of the majority spin.", "A plasma frequency under 0.2 eV may be mostly the k-mesh's noise.", "The remaining notes are on the crystal's structure and ground state.", "The ground state's moments on protactinium and plutonium are the spins alone, without the orbital moments that spin–orbit coupling brings. The real moments on protactinium and plutonium, and their order, may be quite different, and in many such metals they vanish."]}, "run_times": {"this_property": ["r²SCAN+rVV10 single point with band energies, 5 runs (12 atoms, 384 k-points, spin-polarised): from 3.3 min (bands at 64 k-points) to 8.1 min (bands at 320 k-points) on 16 vCPUs, summing to 23 min.", "BoltzTraP2, band interpolation and Boltzmann transport, 3 runs (12 atoms, 10 bands): from 2 s (64 irreducible k-points) to 3 s (424 irreducible k-points) on 4 vCPUs (AMD EPYC), summing to 8 s.", "Together these used 6.2 vCPU-hours."]}}